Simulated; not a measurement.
{"series": "The residual resistivity of Ir (fcc) with Sb on sites of Ir", "what_changes": "their number", "about": "These values are gathered from the members' own records, and the series may have further members that aren't given here. A pair of members is compared in the methods that have both. The methods disagree on it if two put it in opposite orders, each by more than any stated margin, and it's otherwise too close to tell if one is within that margin. Signs are counted likewise. A percentage is null where the mean size is within the margin. Agreement between methods doesn't show that they're right.", "quantities": [{"quantity": "the residual resistivity, in µΩ·cm", "methods_and_checks": ["The Kubo–Greenwood formula on plane-wave DFT in VASP, with our own extrapolation from an added scattering rate η to none, in three random supercells of about 200 sites, with their atoms at rest after relaxations by a learned potential and then PBEsol. The cells' scatter leaves a value unsure by several per cent or more, in all the methods alike, so close members' order is unsure. We didn't calculate whether a crystal would hold so much disorder. We compared about 680 of our results with about 3 defects for each 100 sites, in PBEsol, with the dilute limit by another method and program, which they needn't match exactly. In hosts with ample carriers, about 530 defects with no spin gave a median of 0.99 times that limit, with four fifths between 0.78 and 1.22 times, and all between 0.3 and 2.5. Another 70 weak scatterers, whose limit is under 5 µΩ·cm, gave 0.8 to 2.3 times, and 34 that were run with spin 0.2 to 1.9. In semimetals and other hosts with few carriers, 46 gave 0.1 to 3.3 times. That leaves out the cases that we call unresolved and ten whose guests lay in another place, and no larger amount was compared. The functionals share these errors, so their spread is no bound on them. This method narrowly passed its lab check on crystals. r²SCAN (or PBEsol, for three with moments) was off by a factor of 1.32 on average, where our limit for passing is 1.35, against the measured residual resistivities of 21 crystals with 2 to 26% of vacancies or solutes. It gave 0.6 to 1.3 times the measured value, but 3.5 times for one nitride whose perfect crystal is unstable. It put in the right order all ten pairs that differ only in amount, and whose measured values differ by over 20%. None had interstitials or exchanged atoms, and none was of NiAl, TiN, Ru, Mo, Rh or Ir."], "members": [{"member": "2.9 for each 100 of all its sites", "r²SCAN": 13.2, "PBEsol": 13.3, "LDA": 13.2}, {"member": "12.0 for each 100 of all its sites", "r²SCAN": 60.2, "PBEsol": 57.7, "LDA": 56.9}], "agreement": {"margin": 2.0, "all methods": {"on_each_member's_sign": {"agree": 2, "disagree": 0}, "on_each_pair's_order": {"agree": 1, "disagree": 0}}, "PBEsol against r²SCAN": {"on_each_member's_sign": {"agree": 2, "disagree": 0}, "on_each_pair's_order": {"agree": 1, "disagree": 0}, "mean_difference": -1.2, "mean_absolute_difference_as_percent_of_the_mean_size": 3.5, "mean_absolute_difference_in_changes_between_members_as_percent_of_their_mean_size": 5.5}, "LDA against r²SCAN": {"on_each_member's_sign": {"agree": 2, "disagree": 0}, "on_each_pair's_order": {"agree": 1, "disagree": 0}, "mean_difference": -1.65, "mean_absolute_difference_as_percent_of_the_mean_size": 4.5, "mean_absolute_difference_in_changes_between_members_as_percent_of_their_mean_size": 7.0}}}]}